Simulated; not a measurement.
{"formula": "NiRhBO5", "space_group": "Cc", "property": "surface energy and band edges", "of": {"face": "(1 1 0)", "terminations": ["O, with B at 0.13 Å, O at 0.23 Å and NiO at 0.52 Å beneath it as cut", "Ni, with O at 0.27 Å beneath it as cut"]}, "method": {"name": "r²SCAN on a slab, with HSE06 for the band edges that are marked so", "program": "dft", "known_error": "Magnets with a gap are untested, and on ten faces of other crystals ionisation energies were on average 0.8 eV too low in r²SCAN and 0.4 eV off in HSE06, and up to 1.7 and 1.1 too low."}, "notes": ["The band edges given are the crystal's own.", "Broken B–O bonds may be left dangling, and a face that rebonds can have a far lower energy and other band edges.", "The surface stress is rough: in our test on one face of a metal, it went from 0.8 to 1.9 N/m with the mesh and the thickness.", "The moments are sizes, for each element's outermost atoms, however deep those lie. Each is within a sphere whose radius is about 0.4 of its atom's shortest bond, so a change in that bond at the face changes the value by that alone.", "The cut breaks 9.2 Ni–O (1.82 to 2.00 Å) and 6.1 B–O (1.48 to 1.53 Å) bonds per nm², for the two new faces together.", "The slab's two sides differ, so its energy and stress are their means, and any pair of numbers is in the order of the terminations.", "The slab's atoms weren't shaken in DFT, so any distortion that orders the orbitals at the face may have been missed. In our tests with a U on six faces whose ions have a choice of orbitals, shaking lowered two surface energies, by 12 and 23%.", "The slab is bare and stoichiometric. A learned potential (PET-OMat) chose its cut and starting positions, from which r²SCAN relaxed it, with its middle held. A reconstruction may have been missed.", "The remaining notes are on the crystal's structure and ground state.", "r²SCAN can choose the wrong magnetic order, or give one to a crystal that really has none."], "caution": "Some of these results are doubtful; see the notes after them.", "structure": {"cell": {"a": 6.365, "b": 7.76, "c": 6.725, "beta": 113.26}, "sites": [["Ni", "4a", 0, 0.1604, 0], ["Rh", "4a", 0.0652, 0.4884, 0.8054], ["B", "4a", 0.0862, 0.1625, 0.565], ["O", "4a", 0.0026, 0.2454, 0.7114], ["O", "4a", 0.0747, 0.3887, 0.0617], ["O", "4a", 0.1807, 0.2777, 0.4527], ["O", "4a", 0.2318, 0.0134, 0.6748], ["O", "4a", 0.3975, 0.4454, 0.8979]], "relaxed_in": "r²SCAN", "starting_structure": "a calculated one from the Alexandria database", "slab": {"atoms": 80, "thickness_A": 23.3, "surface_cell": {"a": 5.02, "b": 6.72, "gamma": 104.5}}}, "values": {"mean_surface_energy_J_per_m2": 0.52, "ionisation_energy_eV": [7.03, 6.82], "electron_affinity_eV": [6.77, 6.56], "ionisation_energy_hse06_eV": [7.95, 7.69], "electron_affinity_hse06_eV": [6.62, 6.35], "work_function_eV": [6.88, 6.67], "mean_tensile_surface_stress_averaged_over_directions_N_per_m": -1.1, "outer_atoms_move_out_from_slab_middle_A": [{"O": -0.07}, {"Ni": -0.72}], "moment_within_spheres_of_topmost_atoms_μB": [{"Ni": 1.53, "Rh": 0.01}, {"Ni": 1.67, "Rh": 0.01}], "their_moment_within_spheres_in_the_crystal_μB": [{"Ni": 1.07, "Rh": 0.31}, {"Ni": 1.07, "Rh": 0.31}]}, "ground_state": {"method": "r²SCAN", "program": "dft", "energy_above_hull_meV_per_atom": 169, "magnetic_order": "antiferromagnetic"}, "notes_on_the_results": {"notes": ["Relaxing moves Ni atoms by up to 1.0 Å, so the values are of a face that has rearranged, and may no longer end as it was cut.", "The slab was started in the crystal's magnetic order, and no other was tried, but the spins of some Rh atoms near a face turned over.", "The slab has no gap. That may be because its faces have states of their own or charge passes between them, but also because its d or f electrons have filled other orbitals than in the crystal, so all its values are doubtful.", "HSE06 was run on a mesh that is coarse for a slab with no gap, so its band edges are less sure.", "In r²SCAN+U (U = 2.4 eV on Ni) the crystal is a metal. Here it's relaxed and cut without the U, which our slabs keep only for closed shells, or for magnets with a clear gap. The slab's d or f electrons may still have settled in other orbitals than the crystal's, which isn't checked directly.", "The remaining notes are on the crystal's structure and ground state.", "The crystal's relaxation moved far from the starting structure.", "The crystal's relaxation began in space group C2/c with 16 atoms in the primitive cell, and didn't keep that symmetry.", "Against the structure on which the magnetic orders were first compared, the lowest one's relaxation shifts atoms by up to 0.43 Å.", "Without a U, the gap in r²SCAN of a compound with moments on an open d shell can be several times too narrow.", "The ground state leaves out spin–orbit coupling, which is strong on Rh, and can change or remove the moments, and with them the order and any gap."]}, "run_times": {"this_property": ["The learned potential PET-OMat, first guess at the structure, which DFT may not use (16 atoms): 14 s on 4 vCPUs (AMD EPYC).", "The learned potential PET-OMat, screening and relaxations of candidate slabs, 2 runs (at most 96 atoms): 1.7 min (1 face) and 6.9 min (13 faces) on 16 vCPUs.", "r²SCAN single point, 12 runs (spin-polarised): from 21 s (16 atoms, 240 k-points) to 17 min (80 atoms, 99 k-points, cell with vacuum) on 16 vCPUs, summing to 89 min.", "r²SCAN single point, 2 runs (128 atoms, 55 k-points, spin-polarised, cell with vacuum): 16 to 37 min each on 32 vCPUs (Intel Xeon).", "r²SCAN relaxation in a fixed cell, 6 runs (spin-polarised, cell with vacuum): from 71 s (48 atoms, 20 k-points, 7 steps) to 14 min (80 atoms, 48 k-points, 6 steps) on 16 vCPUs, summing to 41 min.", "HSE06 single point with band energies (16 atoms, 45 k-points, bands at 7 k-points, spin-polarised): 3.0 min on 16 vCPUs (Intel Xeon).", "r²SCAN single point with band energies (16 atoms, 45 k-points, bands at 1 k-point, spin-polarised): 31 s on 4 vCPUs (Intel Xeon).", "r²SCAN single point with band energies (16 atoms, 144 k-points, bands at 1 k-point, spin-polarised): 33 s on 16 vCPUs (Intel Xeon).", "HSE06 single point (48 atoms, 12 k-points, spin-polarised, cell with vacuum): 13 min on 16 vCPUs (Intel Xeon).", "HSE06 single point (80 atoms, 8 k-points, spin-polarised, cell with vacuum): 7.6 min on 32 vCPUs (AMD EPYC).", "Together these used 74 vCPU-hours.", "These runs were for 2 cuts of its faces together."]}}